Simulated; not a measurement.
{"formula": "BaZn2Ga3", "space_group": "P6/mmm", "property": "plasma frequency and Fermi velocity", "method": {"name": "r²SCAN", "program": "The DFT code and BoltzTraP2 26.3.1", "known_error": "In our tests on 28 metals, its plasma frequencies missed the measured ones by 13% in the median and were mostly too high, most of all in the magnets Fe and FeSn, at 1.7 and 2.6 times the measured."}, "notes": ["BoltzTraP2 interpolated the bands from 144 irreducible k-points. The sums over the Fermi surface are at 300 K, without spin–orbit coupling. The plasma frequency is Drude's, unscreened. All electrons are taken to have one mean free path λ, which isn't calculated. Correlations that make electrons heavier are left out."], "values": {"plasma_frequency_eV": 6.85, "rms_fermi_velocity_1e5_m_per_s": 10.3, "resistivity_times_mean_free_path_1e-16_ohm_m2": 11.4, "lowest_plasma_frequency_eV": 6.64, "highest_plasma_frequency_eV": 7.25, "resistivity_times_mean_free_path_along_best_axis_1e-16_ohm_m2": 10.6, "resistivity_times_mean_free_path_along_worst_axis_1e-16_ohm_m2": 11.9}, "structure": {"cell": {"a": 5.859, "c": 4.164}, "sites": [["Ba", "1a", 0, 0, 0], ["Zn", "2c", "1/3", "2/3", 0], ["Ga", "3g", 0.5, 0, 0.5]], "relaxed_in": "r²SCAN", "starting_structure": "a calculated one from the Alexandria database"}, "ground_state": {"method": "r²SCAN", "program": "dft", "energy_above_hull_meV_per_atom": 124, "magnetic_order": "none"}, "notes_on_the_results": {"notes": ["The plasma frequency is 6.64 eV in the ab plane and 7.25 along c, with a root mean square of 6.85. On their own k-mesh, these sums have 0.35 states per eV and atom at the Fermi level.", "The resistivity times λ is 11.9 × 10⁻¹⁶ Ω m² in the ab plane and 10.6 along c, with a harmonic mean of 11.4."]}, "run_times": {"this_property": ["r²SCAN single point with band energies, 2 runs (6 atoms, 490 k-points): 15 s (bands at 60 k-points) and 21 s (bands at 144 k-points) on 4 vCPUs (Intel Xeon).", "r²SCAN single point with band energies (6 atoms, 490 k-points, bands at 320 k-points): 5 s on 16 vCPUs (AMD EPYC).", "BoltzTraP2, band interpolation and Boltzmann transport, 2 runs (6 atoms, 5 bands): 12 s (60 irreducible k-points) and 14 s (144 irreducible k-points) on 4 vCPUs (AMD EPYC).", "Together these used 5.5 vCPU-minutes."]}}